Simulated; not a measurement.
{"formula": "Ba2Sn", "space_group": "Pnma", "property": "point defect", "of": {"defect": "In on Sn's site"}, "method": {"name": "HSE06 supercell at one k-point, with the atoms held where r²SCAN left them after a search in PBEsol, and corrected for its size", "program": "VASP 6.6.1, with our DFT code for the band gap and the permittivities, and pydefect 0.10.1 for the correction"}, "notes": ["Charges from +3 to −1 were calculated, in a supercell of 48 atoms whose images lie 13.8 Å apart. There, at one mean-value k-point, away from Γ, VASP relaxed 18 defect structures with PBEsol, and then, with r²SCAN, the best at each charge that the defect held. A relaxation stops, often at its first step in the second functional, once it is predicted to gain under 4 meV more in the first or 8 meV in the second, and that gain is counted. One that runs out of steps may have up to 50 meV left. The size correction (after Kumagai and Oba) uses a static permittivity of 23 to 30 by axis, from our DFT code's perturbation theory with r²SCAN. That functional gives this crystal a direct gap of only 0.25 eV, so the permittivity is a rough one, from a coarse k-mesh that avoids the points of high symmetry.", "VASP then ran HSE06 on four of the defect's structures and on the perfect cell, with the atoms held. Those are the states that were stable in r²SCAN or might become so, and the hybrid hasn't tested any other charge. The valence-band top is the perfect cell's highest level, moved by r²SCAN's step from its k-point to the true top, and the gap of 0.4 eV is HSE06's by our DFT code. These values leave out spin–orbit coupling, which hardly changes the ground state's gap.", "Only the nearest neighbours are listed, so longer bonds may be left out."], "caution": "The crystal's structure or ground state is in some doubt; see the notes after the results.", "structure": {"cell": {"a": 8.816, "b": 5.672, "c": 10.656}, "sites": [["Ba", "4c", 0.0202, 0.25, 0.178], ["Ba", "4c", 0.1533, 0.25, 0.5795], ["Sn", "4c", 0.2491, 0.25, 0.8975]], "relaxed_in": "r²SCAN", "starting_structure": "a calculated one from the Materials Project"}, "values": {"host_band_gap_eV": 0.36, "stable_charges": [0, -1], "transition_levels": [{"charges": "0/-1", "above_valence_band_eV": 0.24, "below_conduction_band_eV": 0.12}]}, "ground_state": {"method": "r²SCAN", "program": "our DFT code", "energy_above_hull_meV_per_atom": 0, "magnetic_order": "none"}, "notes_on_the_results": {"notes": ["As the Fermi level rises through the gap, the defect's charge goes from 0 to −1. (0/−1) lies 0.24 eV above the valence-band top and 0.12 eV below the conduction-band bottom. No positive state was found to be stable in the gap (though the crossing (+1/0) lies only 0.04 eV inside the valence band).", "Counting from the valence-band top, the study from r²SCAN's energies, in the same gap, has (+1/0) at 0.03 eV; (0/−1) at 0.31 eV.", "At a charge of −1, it has 9 Ba at 3.49 to 4.23 Å, where Sn had 9 Ba at 3.49 to 4.20 Å. At a charge of 0, with one unpaired electron and 42% of the atoms' spin on one In, it has 9 Ba at 3.51 to 4.23 Å, where Sn had 9 Ba at 3.49 to 4.20 Å.", "The remaining notes are on the crystal's structure and ground state.", "In r²SCAN, a gap as narrow as this crystal's is often half the real one, or less."], "on_the_method": {"known_error": "Only two deep acceptors' levels were checked, which were 0.06 and 0.13 eV deeper than measured."}}, "run_times": {"this_property": ["Our DFT code, r²SCAN single point, 2 runs (12 atoms): 11 s (24 k-points) and 22 s (90 k-points) on 4 vCPUs (AMD EPYC).", "Our DFT code, HSE06 single point with band energies, 2 runs (12 atoms, 45 k-points): 2.4 min (bands at 3 k-points) and 3.1 min (bands at 7 k-points) on 32 vCPUs (AMD EPYC).", "Our DFT code, r²SCAN single point with band energies (12 atoms, 54 k-points, bands at 4 k-points): 16 s on 4 vCPUs (AMD EPYC).", "Our DFT code, r²SCAN DFPT permittivity and Born charges with their ground state (12 atoms, 16 k-points): 3.3 min on 16 vCPUs (AMD EPYC).", "Our DFT code, r²SCAN DFPT Γ-point phonons with their ground state (12 atoms, 16 k-points): 5.2 min on 16 vCPUs (AMD EPYC).", "pydefect, finite-size charge corrections, 23 runs: 2 to 3 s each on 4 vCPUs, summing to 53 s.", "Its runs, timed or not, include those on the perfect crystal, and the semilocal search for the defect's structures."]}}